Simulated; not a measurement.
{"formula": "Li3PmHo2Te6", "space_group": "C2/m", "property": "refractive index and optical absorption", "method": {"name": "r²SCAN+rVV10 by independent particles, moved to HSE06's gap, without excitons, local fields, phonons or spin–orbit coupling", "program": "our DFT code", "known_error": "We have no test with 4f electrons held in the core, and in our tests on 54 other crystals with direct gaps over 1.2 eV, it missed the refractive index measured below the gap by 3% on average."}, "notes": ["If p, d or f levels of Te form a band edge, spin–orbit coupling mixes them, which can brighten a weak or forbidden transition, though not one that parity forbids. The 4f electrons of Pm and Ho are held in the core, so every transition from or to them is missing, and the real crystal can absorb light below these onsets.", "The onsets share the error of HSE06's gap. In our tests on six semiconductors with 4f electrons in the core, HSE06's gap was narrower than the measured one, mostly an edge of absorption, by 0.35 eV on average and by up to 0.6.", "Coordinates of k are in the reciprocal axes of the conventional cell.", "The remaining notes are on the crystal's structure and ground state.", "Pm and Ho are calculated as trivalent, with their 4f electrons held in the core, so those moments and levels are left out. Their PAW files are pslibrary's, regenerated with an added f projector that was set by agreement with VASP.", "Without spin–orbit coupling, a narrow gap in r²SCAN+rVV10 of a compound of Sb, Te, Hg or Tl can be too wide as well as too narrow.", "With spin–orbit coupling a gap in r²SCAN+rVV10 is usually too narrow, so it needn't be nearer the real one than the gap without.", "The ground state's values with spin–orbit coupling are our DFT code's without it, plus the changes that VASP finds in r²SCAN, since our DFT code can't add it with our PAW files that hold 4f electrons in the core."], "caution": "Some of these results are doubtful; see the notes after them.", "structure": {"cell": {"a": 7.511, "b": 13.011, "c": 7.451, "beta": 109.59}, "sites": [["Li", "2a", 0, 0, 0], ["Li", "4g", 0, 0.3346, 0], ["Pm", "2d", 0, 0.5, 0.5], ["Ho", "4h", 0, 0.1668, 0.5], ["Te", "4i", 0.2445, 0, 0.7565], ["Te", "8j", 0.2445, 0.1704, 0.2443]], "relaxed_in": "r²SCAN+rVV10", "starting_structure": "a calculated one from the Alexandria database"}, "values": {"refractive_index_at_long_wavelengths": 2.78, "electronic_permittivity": 7.73, "refractive_index_at_589_nm": 3.19, "refractive_index_at_589_nm_by_polarisation": {"perpendicular to the ab plane": 3.01, "along b": 3.27, "along a": 3.27}, "birefringence_at_long_wavelengths": 0.134, "birefringence_at_589_nm": 0.267, "abbe_number": null, "onset_of_direct_absorption_at_1_per_μm_eV": 2.74, "onset_above_band_gap_eV": 1.25, "onset_of_direct_absorption_at_10_per_μm_eV": 2.82, "direct_absorption_at_589_nm_per_μm": 0, "efficiency_of_an_ideal_solar_cell_0.5_μm_thick_by_direct_absorption_percent": 4.7}, "ground_state": {"method": "r²SCAN+rVV10", "program": "our DFT code", "energy_above_hull_meV_per_atom": 0, "magnetic_order_without_4f_moments": "none"}, "notes_on_the_results": {"notes": ["Every transition is moved up by 0.35 eV, which makes the least direct gap 2.18 eV, as in HSE06. The band gap in HSE06 is 1.48 eV, and without phonons nothing is absorbed between the two.", "The transition across r²SCAN+rVV10's least direct gap, at a point near k = (0, 0.74, 0), is forbidden or nearly so: its Kane energy 2|p|²/m is under 0.01 eV. The first transition at that point whose mean Kane energy is 1 eV or more lies 0.73 eV higher.", "Direct absorption that is under 1 per μm, but can still matter in a thick piece, begins at the least direct gap of 2.18 eV.", "The polarisations' onsets lie close together: their spread, from where one reaches 1 per μm to where all do, is 0.02 eV.", "Up to 9 eV, the mean ε₂, smoothed by 0.1 eV, has peaks of 17 at 3.0 eV and 12 at 5.6 eV.", "The mean index rises by 0.5677 from 656 to 486 nm, for an Abbe number of 3.9, which doesn't count, since the crystal absorbs at or near those wavelengths.", "Sunlight (AM1.5G) offers 29.5 mA/cm² above the band gap of 1.48 eV, of which a film 500 nm thick on a mirror, with no reflection at its front, absorbs 4.5 by direct transitions. With only the radiative loss of a perfect absorber with that gap, a film's efficiency would be 4.7%. With so indirect a gap a real film also absorbs with a phonon's help, as silicon does, and could be far more efficient.", "Spin–orbit coupling, which is left out, narrows the least direct gap by an estimated 0.12 eV, and may move the onsets by as much. The absorption at 589 nm could then be much stronger.", "The remaining notes are on the crystal's structure and ground state.", "The ground state's band edges weren't searched for again with spin–orbit coupling, so its gap with that may be too wide."]}, "run_times": {"this_property": ["Our DFT code, HSE06 single point with band energies (12 atoms, 48 k-points, bands at 2 k-points): 21 min on 16 vCPUs (Intel Xeon).", "Our DFT code, r²SCAN+rVV10 single point with independent-particle optics (12 atoms, 60 k-points, 145 bands, k·p interpolation between the k-points): 3.0 min on 4 vCPUs (Intel Xeon).", "Our DFT code, r²SCAN+rVV10 single point with independent-particle optics (12 atoms, 60 k-points, 1 k-point for the optics, 38 empty bands): 66 s on 4 vCPUs (Intel Xeon).", "Together these used 5.8 vCPU-hours."]}}